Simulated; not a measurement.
{"formula": "Cr3RhIr4", "space_group": "I4/mmm", "property": "magnetic moments under pressure", "method": {"name": "r²SCAN, from cells of slightly less and more volume with the shape and atoms relaxed, at 0 K", "program": "dft", "known_error": "In our tests of r²SCAN on three strongly magnetic metals, the net moment's fall with pressure was within 12% of the measured one in two of them, but three times too small in YFe₂, and in 29 crystals whose d ln m/d ln V was 1 or more, another meta-GGA found no magnetic order in half, and typically differed by a factor of two in the rest."}, "notes": ["r²SCAN can give V, Cr or Mn moments that are too large, or that the real metal lacks, and may then make it far too soft. In one test, on ten metals in which a third or more of the atoms were of those elements and had at least 1 μB, three bulk moduli were 24 to 43% below the measured ones, and the rest within 18%.", "The values leave out spin–orbit coupling.", "The remaining notes are on the crystal's structure and ground state.", "r²SCAN can give a metal moments that are too large, or that the real one lacks, and can choose the wrong order.", "r²SCAN's large moments on Cr made several metals' volumes over 5% too large in our tests."], "structure": {"cell": {"a": 3.806, "c": 15.09}, "sites": [["Cr", "2a", 0, 0, 0], ["Cr", "4e", 0, 0, 0.2485], ["Rh", "2b", 0, 0, 0.5], ["Ir", "8g", 0, 0.5, 0.1256]], "relaxed_in": "r²SCAN", "starting_structure": "a calculated one from the Alexandria database"}, "values": {"log_moment_slope_with_log_volume": 1.67, "hydrostatic_bulk_modulus_GPa": 256}, "ground_state": {"method": "r²SCAN", "program": "dft", "energy_above_hull_meV_per_atom": 0, "magnetic_order": "antiferromagnetic"}, "notes_on_the_results": {"notes": ["With 2% less and more volume (steps of 0.02 in ln V), and the shape and atoms relaxed, in the same magnetic order, the pressure changes by +5.38 and −4.86 GPa, which is a bulk modulus of 256 GPa. Each 1% of volume changes a by 0.32% and c by 0.35%.", "The integral of the spin density's size, which is 1.23 μB per atom, changes by −3.39% when squeezed and by +3.30% when stretched, so d ln m/d ln V is 1.67."]}, "run_times": {"this_property": ["r²SCAN relaxation in a fixed cell, 5 runs (16 atoms, 392 k-points, spin-polarised): from 26 s (2 steps) to 62 s (3 steps) on 16 vCPUs (Intel Xeon), summing to 3.3 min."]}}